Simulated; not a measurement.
{"formula": "InTa4Te8", "space_group": "F-43m", "property": "electric field gradients and quadrupole couplings", "method": {"name": "r²SCAN+rVV10", "program": "dft", "known_error": "In our tests on 74 crystals, none a known magnet or with a U, 83 quadrupole couplings lay typically 10% from the measured ones, but small ones can be far off, and in four salts with nearly degenerate d orbitals Fe's Mössbauer splittings were mostly 1.6 to 3 times too large."}, "notes": ["The gradients are for atoms at rest. Vzz is the tensor's principal value of largest size. A coupling is the size of eQVzz/h, for the isotope's tabulated quadrupole moment Q (Stone, IAEA, INDC(NDS)-0833, 2021). A site's number counts its element's sites in the structure's order.", "Spin–orbit coupling is left out, which can move the gradients at and beside In, Ta and Te. In our tests it moved some heavy elements' by next to nothing, and Bi's in Bi₂Se₃ by over half.", "The gradients are those of the magnetic state, whose order, uneven filling of the orbitals or slight distortion can give a site a gradient or an asymmetry that the structure's symmetry forbids. Where it makes a site's atoms differ, the largest is given. An NQR line leaves out the hyperfine field of that order, which would split it."], "caution": "Some of these results are doubtful; see the notes after them.", "structure": {"cell": {"a": 11.263}, "sites": [["In", "4a", 0, 0, 0], ["Ta", "16e", 0.4013, 0.4013, 0.4013], ["Te", "16e", 0.1407, 0.1407, 0.1407], ["Te", "16e", 0.6367, 0.6367, 0.6367]], "relaxed_in": "r²SCAN+rVV10", "starting_structure": "a guess, made by putting other elements into a structure that a learned potential had relaxed, and scaling its cell"}, "values": {"sites": {"In": {"Vzz_1e21_V_per_m2": 0.0}, "Ta": {"Vzz_1e21_V_per_m2": 0.97, "asymmetry": 0.0, "Vzz_axis": "along ⟨111⟩", "isotope": "181Ta", "quadrupole_coupling_size_MHz": 74.0, "highest_NQR_line_MHz": 15.9}, "Te1": {"Vzz_1e21_V_per_m2": 18.2, "asymmetry": 0.0}, "Te2": {"Vzz_1e21_V_per_m2": 0.24, "asymmetry": 0.0}}}, "ground_state": {"method": "r²SCAN+rVV10", "program": "dft", "energy_above_hull_meV_per_atom": 22, "magnetic_order": "ferromagnetic", "kind_of_order_is_decided_in_this_method": false}, "notes_on_the_results": {"notes": ["Among the atoms of Ta, Vzz lies along 4 different directions.", "By Löwdin's projections, Ta's d orbitals hold 4.07 electrons, and dxy + dx²−y² − (dxz + dyz)/2 − dz² is +0.12, with z along the axis of Vzz. These counts move charge from anions to cations, so they compare only between sites with like neighbours, and to about 0.03 electron. A positive imbalance makes Vzz more positive, but uneven p orbitals, which aren't counted, often outweigh it.", "At Te1 and Te2, a coarser mesh of k-points may change the gradient by up to a quarter, or by 0.04 × 10²¹ V/m² where it is small.", "The remaining notes are on the crystal's structure and ground state.", "The magnetic order is undecided, since the lowest states are too close to rank with confidence. DFT often gives a metal weak moments that the real one lacks, so this one's may not be real.", "The moments vanish in a run with spin–orbit coupling, so the magnetic order that is given may exist only without it."]}, "run_times": {"this_property": ["r²SCAN+rVV10 single point with electric field gradients, 2 runs (13 atoms, spin-polarised): 54 s (7×7×7 k-mesh) and 63 s (8×8×8 k-mesh) on 16 vCPUs (Intel Xeon).", "r²SCAN+rVV10 single point (13 atoms, 7×7×7 k-mesh, spin-polarised): 58 s on 16 vCPUs (Intel Xeon).", "Together these used 47 vCPU-minutes."]}}